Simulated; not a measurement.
{"formula": "Am2Se2S", "space_group": "Cmcm", "property": "electric field gradients and quadrupole couplings", "method": {"name": "r²SCAN+rVV10", "program": "dft", "known_error": "In our tests on 74 crystals, none a known magnet or with a U, 83 quadrupole couplings lay typically 10% from the measured ones, but small ones can be far off, and in four salts with nearly degenerate d orbitals Fe's Mössbauer splittings were mostly 1.6 to 3 times too large."}, "notes": ["The gradients are for atoms at rest. Vzz is the tensor's principal value of largest size. A coupling is the size of eQVzz/h, for the isotope's tabulated quadrupole moment Q (Stone, IAEA, INDC(NDS)-0833, 2021). A site's number counts its element's sites in the structure's order.", "Spin–orbit coupling is left out, which can move the gradients at and beside Am. In our tests it moved some heavy elements' by next to nothing, and Bi's in Bi₂Se₃ by over half.", "The gradients are those of the magnetic state, whose order, uneven filling of the orbitals or slight distortion can give a site a gradient or an asymmetry that the structure's symmetry forbids. Where it makes a site's atoms differ, the largest is given. An NQR line leaves out the hyperfine field of that order, which would split it.", "The remaining notes are on the crystal's structure and ground state.", "Nearly all the compounds of Am from which the hull is built are copies of like elements' compounds, so a missing competing phase is likelier than usual.", "A partly filled 5f shell has several states in r²SCAN, and a calculation can end in one that is up to 0.1 eV per atom above the lowest, with another gap and another ranking of the magnetic orders. In our tests against measurement, r²SCAN bound trivalent americium too weakly, by about 0.8 eV for each Am atom, and tetravalent by 0.4. So it can make americium divalent where it really isn't.", "The ground state's moments on americium are the spins alone, without the orbital moments that spin–orbit coupling brings. In trivalent americium, the usual kind, the orbital moment cancels the spin, so americium may really have no moment.", "r²SCAN puts the filled 5f levels of americium too high and the empty ones too low, which can close a gap, and then makes its magnetic order unreliable.", "r²SCAN+rVV10 can give a metal moments that are too large, or that the real one lacks, and can choose the wrong order."], "caution": "Some of these results are doubtful; see the notes after them.", "values": {"sites": {"Am1": {"Vzz_1e21_V_per_m2": null}, "Am2": {"Vzz_1e21_V_per_m2": null}, "Se": {"Vzz_1e21_V_per_m2": 3.17, "asymmetry": 0.37}, "S": {"Vzz_1e21_V_per_m2": 1.28, "asymmetry": 0.81, "Vzz_axis": "along b", "isotope": "33S", "quadrupole_coupling_size_MHz": 2.14, "highest_NQR_line_MHz": 1.18}}}, "structure": {"cell": {"a": 4.068, "b": 13.208, "c": 9.539}, "sites": [["Am", "4a", 0, 0, 0], ["Am", "4c", 0, 0.2631, 0.25], ["Se", "8f", 0, 0.3534, 0.5676], ["S", "4c", 0, 0.9053, 0.25]], "relaxed_in": "r²SCAN+rVV10", "starting_structure": "a guess, made by putting other elements into another crystal's structure, with its cell estimated from like compounds, by learned potentials and a fit to DFT's volumes"}, "ground_state": {"method": "r²SCAN+rVV10", "program": "dft", "energy_above_hull_meV_per_atom": 64, "magnetic_order": "ferromagnetic"}, "notes_on_the_results": {"notes": ["In 10²¹ V/m², Vzz comes out as +9.79 (asymmetry 0.84) at Am1 and −17.4 (asymmetry 0.72) at Am2. That isn't given as a value, since the f shell may be partly filled, and this calculation can't be relied on for which of its orbitals are filled.", "By Löwdin's projections, S's p orbital along the axis of Vzz holds 1.49 electrons, and the two across it 1.51 each on average. These counts move charge from anions to cations, so they compare only between sites with like neighbours, and to about 0.03 electron. In our tests an imbalance of under 0.2 electron followed the gradient poorly.", "At Se, a coarser mesh of k-points may change the gradient by up to a quarter, or by 0.04 × 10²¹ V/m² where it is small.", "Where the asymmetry is near 1, Vzz's sign and axis say little.", "The remaining notes are on the crystal's structure and ground state.", "Spin–orbit coupling takes the ground state's density of states at the Fermi level from 0.86 to 1.21 per eV per atom. So large a change may come from a sharp peak, and is then unreliable."]}, "run_times": {"this_property": ["r²SCAN+rVV10 single point with electric field gradients, 2 runs (10 atoms, spin-polarised): 2.7 min (800 k-points) and 5.0 min (1,600 k-points) on 16 vCPUs (Intel Xeon).", "r²SCAN+rVV10 single point (10 atoms, 400 k-points, spin-polarised): 81 s on 16 vCPUs (Intel Xeon).", "Together these used 2.4 vCPU-hours."]}}